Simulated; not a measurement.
{"formula": "AuInTe", "space_group": "P3m1", "property": "optical response and colour of a metal", "method": {"name": "r²SCAN+rVV10", "program": "dft", "known_error": "In our tests on 21 metals, its reflectance near 633 nm missed the measured one by 4 percentage points in the median, but by 19 to 28 in copper, TiN and AuAl₂, and in an earlier test by 38 in VN."}, "notes": ["The spectrum is that of independent particles, without local fields or spin–orbit coupling. The free electrons' damping isn't calculated, but taken as 0.1 eV. The transitions between bands are smeared by 0.1 eV, and their lifetimes, which would smooth peaks and dips, are left out.", "A reflectance is a flat surface's at normal incidence, and the colour is that of its mirror reflection in daylight. They and ε are means over polarisations. The film is free-standing and has that mean ε, and the sunlight is AM1.5G. The sphere is far smaller than the wavelength, and a value for a range is a mean over photon energy. The dip is the lowest clear local minimum from 390 to 750 nm, and its place is only rough.", "r²SCAN+rVV10 puts the filled d bands of Au too high, so any transitions from them begin too low, in a true metal by some tenths of an eV.", "The lowest plasmon is taken as the first energy at which ε₁ rises through zero with an ε₂ under 2, or under 5 if that zero is sharp. The strongest peak of energy loss can lie far higher. Over 8 eV ε₁ often grazes zero, so the plasmon can be many eV wide, and another zero could have counted. Its energy hasn't been tested against measurement."], "structure": {"cell": {"a": 4.138, "c": 5.005}, "sites": [["Au", "1a", 0, 0, 0], ["In", "1b", "1/3", "2/3", 0.29], ["Te", "1c", "2/3", "1/3", 0.6826]], "relaxed_in": "r²SCAN+rVV10", "starting_structure": "a calculated one from the Alexandria database"}, "values": {"unscreened_plasma_energy_of_free_electrons_eV": 5.97, "least_unscreened_plasma_energy_over_polarisations_eV": 5.91, "polarisation_of_plasmon_and_onset": "none, as they are those of the mean ε", "lowest_plasmon_eV": 11.74, "interband_onset_eV": null, "reflectance_percent": {"450 nm": 67, "550 nm": 57, "633 nm": 58, "650 nm": 59}, "permittivity_at_633_nm": {"ε1": -3.7, "ε2": 22}, "dip_in_reflectance": {"wavelength_nm": 560, "reflectance_percent": 57}, "interband_ε2": {"0.5 eV": 4.1, "0.75 eV": 14, "1 eV": 39, "1.25 eV": 38, "1.5 eV": 35, "2 eV": 22, "3 eV": 13, "5 eV": 4.2}, "plasmonic_quality_−ε1/ε2_at_633_nm": 0.16, "colour_CIELAB": {"L*": 81, "a*": 1, "b*": -6, "C*": 6}, "sunlight_absorbed_by_an_opaque_piece_percent": 35, "daylight_through_a_10_nm_film_percent": 18, "width_of_hyperbolic_range_eV": 0.0, "absorption_of_a_small_sphere_in_water_um2_per_um3": {"400 to 700 nm": 13, "700 to 1350 nm": 4.1}, "mean_interband_ε2_from_800_to_2500_nm": 28}, "ground_state": {"method": "r²SCAN+rVV10", "program": "dft", "energy_above_hull_meV_per_atom": 93, "magnetic_order": "none"}, "notes_on_the_results": {"notes": ["The free electrons' plasma energy is 5.97 eV (5.9 across c and 6.1 along c). The mean ε₁ first rises through zero at 0.83 eV, but with an ε₂ of 29 that is too damped to count as a plasmon. The lowest zero that is sharp, or has little loss, is the plasmon at 11.74 eV.", "Up to 8 eV, the mean ε₂ of the transitions between bands has local peaks of 39 at 1.1 eV and 3.4 at 7.4 eV. It is already over 1 at 0.3 eV, the lowest energy that is looked at, so no onset is given. A clear window, in which it stays under 1 just above the plasmon, is looked for only where the plasmon lies under 5 eV.", "At 633 nm, depending on the polarisation, it reflects 55% across c and 64% along c, a contrast of 8 points by the unrounded values.", "The absorption of a small sphere of it in water has no strong, clear peak between 0.5 and 5 eV, but rises to 129 μm² per μm³ by 5 eV. The sphere's plasmon needs ε₁ near −3.5 and a small ε₂.", "From 1.00 eV to 1.41 eV, ε₁ is negative for one polarisation and positive for another. But to count as hyperbolic it has to be larger in size than ε₂ in both, and no such range is 0.05 eV wide. Within that stretch it comes nearest at 1.15 eV, where ε is −5.2 + 40i across c and 5.4 + 43i along c."]}, "run_times": {"this_property": ["r²SCAN+rVV10 single point with independent-particle optics (3 atoms, 972 k-points, 47 bands, k·p interpolation between the k-points): 29 s on 4 vCPUs (Intel Xeon)."]}}